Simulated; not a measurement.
{"formula": "NaBa4CuO4(CO3)2", "space_group": "I-42m", "property": "spin–orbit splittings at the band edges", "method": {"name": "r²SCAN with spin–orbit coupling", "program": "dft", "known_error": "In our tests on 11 semiconductors with no atom heavier than tellurium, r²SCAN's split-off energies were typically 5% under the measured ones (in Carrier and Wei, arXiv:cond-mat/0403409), while its gaps are usually too narrow, and its spin splittings have had only one test against measurement (Sakano et al., arXiv:1205.3005)."}, "notes": ["The bands, and so the gap, were made self-consistent with spin–orbit coupling, with no atom moved.", "Coordinates of k are in the reciprocal axes of the conventional cell.", "The remaining notes are on the crystal's structure and ground state.", "In our tests on oxides and fluorides of Cu or Ag that is beyond divalent, the gap in r²SCAN was typically 45 to 65% narrower than HSE06's, which may itself be too wide."], "structure": {"cell": {"a": 5.826, "c": 15.427}, "sites": [["Na", "2a", 0, 0, 0], ["Ba", "8h", 0, 0.5, 0.1173], ["Cu", "2b", 0, 0, 0.5], ["C", "4e", 0, 0, 0.2322], ["O", "4e", 0, 0, 0.148], ["O", "8i", 0.1367, 0.1367, 0.2722], ["O", "8i", 0.2229, 0.2229, 0.5024]], "relaxed_in": "r²SCAN", "starting_structure": "a calculated one from the Materials Project"}, "values": {"r²SCAN_gap_without_the_coupling_eV": 1.53, "r²SCAN_gap_with_the_coupling_eV": 1.53, "valence_top_at": "zone-boundary point k = (0, 0, 1)", "conduction_bottom_at": "zone-boundary point k = (0.5, 0.5, 0.5)", "valence_spin_splitting_meV": 0, "valence_spin_splitting_coefficient_α_eV_Å": "under 0.05", "conduction_spin_splitting_meV": 0}, "ground_state": {"method": "r²SCAN", "program": "dft", "energy_above_hull_meV_per_atom": 0, "magnetic_order": "none"}, "notes_on_the_results": {"notes": ["Without the coupling, neither edge is a threefold level that lies clear of the other bands, so no split-off energy is given.", "Spins at the valence edge: the band's two branches lie within 1 meV of each other. Near the zone-boundary point k = (0, 0, 1) they have no splitting that is linear in k, or one with a coefficient under 0.05 eV Å.", "Spins at the conduction edge: the band's two branches lie within 1 meV of each other. The edge is a valley away from the k-points at which time reversal makes them meet, so it has no linear coefficient."]}, "run_times": {"this_property": ["r²SCAN+SOC single point with band energies (18 atoms, 32 k-points, with a search for the band edges over many further k-points): 56 s on 16 vCPUs (AMD EPYC)."]}}